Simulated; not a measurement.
{"formula": "NaTl2In3Br6", "space_group": "C2/m", "property": "effective masses", "method": {"name": "r²SCAN+rVV10 without spin–orbit coupling or phonons, as the bare bands' conductivity masses, averaged over each edge's carriers at 300 K", "program": "The DFT code and BoltzTraP2 26.3.1", "known_error": "In our tests against HSE06 with spin–orbit coupling, r²SCAN's mean masses were 8% off for the electrons of 12 semiconductors and 13% off for the holes of nine, which were mostly too light."}, "notes": ["A carrier's mass is the harmonic mean over directions.", "The distance to the next band is the least at one k-point, among the states within 0.1 eV of the edge.", "Spin–orbit coupling on its heavy atoms can change the masses markedly.", "Coordinates of k are in the reciprocal axes of the conventional cell.", "The remaining notes are on the crystal's structure and ground state.", "Without spin–orbit coupling, the gap in r²SCAN+rVV10 of a halide of Tl or Pb is typically about 10% too narrow.", "With spin–orbit coupling a gap in r²SCAN+rVV10 is usually too narrow, so it needn't be nearer the real one than the gap without."], "values": {"electron_mass_mₑ": 0.37, "electron_masses_by_direction_mₑ": {"along b": 0.29, "along [101]": 0.36, "at 3° from [10−1]": 0.53}, "electron_density_of_states_mass_mₑ": 0.61, "effective_density_of_conduction_states_at_300_K_per_cm3": 1.2e+19, "conduction_bottom_at": "zone-boundary point k = (0.5, 0.5, −0.5)", "distance_to_the_next_conduction_band_eV": 0.97, "hole_mass_mₑ": 0.97, "hole_masses_by_direction_mₑ": {"at 3° from [10−1]": 0.45, "at 5° from [101]": 1.5, "along b": 4.5}, "hole_density_of_states_mass_mₑ": 2.2, "effective_density_of_valence_states_at_300_K_per_cm3": 7.9e+19, "valence_top_at": "zone-boundary point k = (0.5, 0.5, −0.5)", "distance_to_the_next_valence_band_eV": 0.07}, "structure": {"cell": {"a": 8.127, "b": 13.07, "c": 7.894, "beta": 107.17}, "sites": [["Na", "2a", 0, 0, 0], ["Tl", "4g", 0, 0.3406, 0], ["In", "2d", 0, 0.5, 0.5], ["In", "4h", 0, 0.1777, 0.5], ["Br", "4i", 0.2132, 0, 0.7282], ["Br", "8j", 0.2207, 0.1533, 0.2231]], "relaxed_in": "r²SCAN+rVV10", "starting_structure": "a calculated one from the Alexandria database"}, "ground_state": {"method": "r²SCAN+rVV10", "program": "dft", "energy_above_hull_meV_per_atom": 53, "magnetic_order": "none"}, "run_times": {"this_property": ["r²SCAN+rVV10 single point with band energies, 6 runs (12 atoms, 3×3×3 k-mesh): from 7 s (bands at 48 k-points) to 24 s (bands at 320 k-points) on 16 vCPUs, summing to 87 s.", "BoltzTraP2, band interpolation and Boltzmann transport (12 atoms, 4 bands, 747 irreducible k-points): 21 s on 4 vCPUs (Intel Xeon).", "Together these used 25 vCPU-minutes."]}}